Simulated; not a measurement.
{"formula": "Cs2GeI2Cl4", "space_group": "I4/mmm", "property": "effective masses", "method": {"name": "r²SCAN+rVV10 without spin–orbit coupling or phonons, as the bare bands' conductivity masses, averaged over each edge's carriers at 300 K", "program": "The DFT code and BoltzTraP2 26.3.1", "known_error": "In our tests against HSE06 with spin–orbit coupling, r²SCAN's mean masses were 8% off for the electrons of 12 semiconductors and 13% off for the holes of nine, which were mostly too light."}, "notes": ["A carrier's mass is the harmonic mean over directions.", "The distance to the next band is the least at one k-point, among the states within 0.1 eV of the edge.", "Spin–orbit coupling on its heavy atoms can change the masses markedly.", "Spin–orbit coupling splits a degenerate valence top, and can make the holes' density-of-states mass lighter.", "The remaining notes are on the crystal's structure and ground state.", "With spin–orbit coupling a gap in r²SCAN+rVV10 is usually too narrow, so it needn't be nearer the real one than the gap without."], "caution": "The crystal's structure or ground state is in some doubt; see the notes after the results.", "structure": {"cell": {"a": 7.885, "c": 9.511}, "sites": [["Cs", "4d", 0, 0.5, 0.25], ["Ge", "2a", 0, 0, 0], ["I", "4e", 0, 0, 0.2853], ["Cl", "8h", 0.2094, 0.2094, 0]], "relaxed_in": "r²SCAN+rVV10", "starting_structure": "a calculated one, made by putting other elements into a structure from the Materials Project or the Crystallography Open Database and relaxing it with the learned potential PET-OMat"}, "values": {"electron_mass_mₑ": 0.44, "electron_masses_by_direction_mₑ": {"in the ab plane": 0.59, "along c": 0.29}, "electron_density_of_states_mass_mₑ": 0.45, "effective_density_of_conduction_states_at_300_K_per_cm3": 7.5e+18, "conduction_bottom_at": "Γ", "distance_to_the_next_conduction_band_eV": 4.31, "hole_mass_mₑ": 1.4, "hole_masses_by_direction_mₑ": {"in the ab plane": 2.0, "along c": 0.85}, "hole_density_of_states_mass_mₑ": 3.1, "effective_density_of_valence_states_at_300_K_per_cm3": 1.4e+20, "valence_top_at": "Γ", "distance_to_the_next_valence_band_eV": 0.0}, "ground_state": {"method": "r²SCAN+rVV10", "program": "dft", "energy_above_hull_meV_per_atom": 29, "magnetic_order": "none"}, "notes_on_the_results": {"notes": ["Two bands meet at the valence top, to within 5 meV.", "The remaining notes are on the crystal's structure and ground state.", "At its size, the gap in r²SCAN+rVV10 is typically 20 to 40% too narrow, by our tests, and can be under half the real one."]}, "run_times": {"this_property": ["r²SCAN+rVV10 single point with band energies (9 atoms, 72 k-points, bands at 27 k-points): 19 s on 4 vCPUs (Intel Xeon).", "r²SCAN+rVV10 single point with band energies, 5 runs (9 atoms, 72 k-points): from 14 s (bands at 61 k-points) to 25 s (bands at 320 k-points) on 16 vCPUs (Intel Xeon), summing to 98 s.", "BoltzTraP2, band interpolation and Boltzmann transport (9 atoms, 5 bands, 454 irreducible k-points): 12 s on 4 vCPUs (AMD EPYC).", "Together these used 28 vCPU-minutes."]}}